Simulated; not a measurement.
{"material": "Bi(0001) on SiO₂(111) (α-cristobalite structure)", "family": "metal films on oxides and halides", "design": {"metal": "Bi(0001)", "substrate": "cristobalite-SiO2(111)"}, "interface": "Bi(0001) on SiO₂(111) (α-cristobalite structure)", "metal_structure": "α-arsenic", "model": "A clean film on a clean face, at 0 K. It is strained to a common cell with at least six of its atoms to a layer, and never to a smaller one or a multiple of that, even where the two lattices match, so it usually meets the face at many different sites. The work of adhesion is the work to part them, or twice the metal's surface energy if that is less. The contact angle follows from it by the Young–Dupré equation.", "method": "r²SCAN+rVV10 with PAW, in the DFT code. The learned potential PET-MAD searched for the face's reconstruction and the film's placing, and DFT relaxed the lowest that it found, with the ceramic's lower half held and the film's outer layers rigid. There is no dipole correction. The film was laid on two reconstructions. The first is from a search of the face's smallest cell, and the second is the lowest that fits this cell from further searches, of larger cells too. The work is counted from the more stable interface, which is the second, to the lower of the two bare slabs and of the two free films. The structures, the distances and the work before the sides relax are that interface's. Each material's crystal, the ceramic's surface energy and the metal's were calculated once beforehand, and aren't among this design's timed runs. The crystals are from the DFT code, and a surface energy whose method isn't given above is from the DFT code.", "check_against_measurements": {"summary": "The work of adhesion was compared with published wetting, mostly read at second hand (Harding 1970, Ogino 1973, Li 1992, Gladkikh 2015, and others). Nearly all is of liquid drops, whose works were divided by 0.78, the median ratio of the liquids' measured tensions to the calculated surface energies. On 46 pairs, changes were 0.73 J/m² off, against 0.84 for predicting none, but changes of substrate alone were no better than predicting none, and Fe, Co and Ni on silica came out about 1 J/m² too low. So the least change is supported only for a change of metal. A single contact angle, fitted to all pairs, does better, at 0.60. Pairs that reacted in the laboratory were left out, though some are allowed here, such as Ti on MgO. The angle was not scored, and the height and the barrier are unchecked. Three pairs that were found later, on Y₂O₃ and BaTiO₃, were missed by 0.4 to 0.6 J/m², and leave those figures nearly as they are. Only 16 of the listed crystals were compared, so the rest are unchecked, as are films of Sb, Bi and compounds.", "properties": {"work of adhesion": {"bar": "missed, with an error in a change of 0.73 J/m² where at most 0.45 was allowed, and 73% of signs right where 80% were needed", "least_change_taken_as_resolved": "0.8 J/m²"}}, "failed": {"a work of adhesion's change between two substrates": "an error in a change of 0.68 J/m², against a bar of 0.45 and 0.60 for predicting no change"}}, "warnings": ["To fit the cell, the film is strained by over 7% in one direction, far more than a thick film would hold. The work to part is that strained film's, while the metal's surface energy, which sets the contact angle and caps the work of adhesion, is the unstrained one.", "There is no spin–orbit coupling, which weakens the bonds of metallic bismuth, and lowers the conduction edge of a compound of lead or bismuth."], "caution": "Some of these results are doubtful; see the notes after them.", "work_of_adhesion_J_per_m2": 0.15, "work_to_part_J_per_m2": 0.15, "work_to_part_before_sides_relax_J_per_m2": 0.15, "work_to_part_by_PET_MAD_J_per_m2": 0.1, "given_back_as_sides_relax_J_per_m2": {"film": 0.0, "ceramic": 0.0}, "contact_angle_degrees": 121, "metal_surface_energy_J_per_m2": 0.31, "ceramic_surface_energy_mean_of_both_faces_J_per_m2": null, "first_layer_above_highest_ceramic_atom_angstrom": null, "first_layer_to_nearest_ceramic_atom": null, "in_the_top_angstrom_of_a_cell_of_the_bare_face": "6 O and 4 Si, over the 2 cells that the film spans, for the reconstruction under the film", "area_angstrom2": 105.0, "film_principal_strains": [0.0759, -0.0807], "angle_as_laid_between_film_shortest_in_plane_bond_and_face_shortest_repeat_degrees": 0.0, "k_mesh": [3, 2, 1], "electron_barrier_with_HSE06_edges_eV": 2.5, "ceramic_HSE06_gap_on_its_mesh_eV": 7.63, "barrier_range_over_the_middle_atoms_eV": 0.48, "barrier_definition": "The bulk's HSE06 conduction edge, lined up on the electrostatic potential at the slab's middle atoms, less the slab's r²SCAN+rVV10 Fermi level. The range is the span of those atoms' line-ups. That span is between single sites of a thin, relaxed slab, and isn't the mean's error. In 173 test designs the innermost atoms alone moved the mean by at most about 0.25 eV.", "crystals": ["SiO₂ is indexed in P41212, with a = 4.897 Å, c = 6.746 Å, as DFT relaxed it. It started from the Crystallography Open Database's entry 9009686, which PET-MAD relaxed first.", "Bi is indexed in R-3m, with a = 4.521 Å, c = 12.034 Å, as DFT relaxed it. It started from the Crystallography Open Database's entry 9009658, which PET-MAD relaxed first."], "structure_relaxed_by_PET_MAD": {"cell_angstrom": [[3.463, 7.583, 0.0], [-10.388, 7.583, 0.0], [0.0, 0.0, 35.748]], "elements": ["Si", "Si", "O", "O", "O", "O", "O", "O", "Si", "Si", "O", "O", "O", "O", "O", "O", "Si", "Si", "O", "O", "Si", "Si", "O", "O", "Si", "Si", "O", "O", "O", "O", "O", "O", "Si", "Si", "O", "O", "O", "O", "O", "O", "Si", "Si", "O", "O", "Si", "Si", "O", "O", "Si", "Si", "O", "O", "O", "O", "O", "O", "Si", "Si", "O", "O", "O", "O", "O", "O", "Si", "Si", "O", "O", "Si", "Si", "O", "O", "Si", "Si", "O", "O", "O", "O", "O", "O", "Si", "Si", "O", "O", "O", "O", "O", "O", "Si", "Si", "O", "O", "Si", "Si", "O", "O", "Bi", "Bi", "Bi", "Bi", "Bi", "Bi", "Bi", "Bi", "Bi", "Bi", "Bi", "Bi", "Bi", "Bi", "Bi", "Bi", "Bi", "Bi", "Bi", "Bi", "Bi", "Bi", "Bi", "Bi", "Bi", "Bi", "Bi", "Bi", "Bi", "Bi", "Bi", "Bi", "Bi", "Bi", "Bi", "Bi"], "positions_angstrom": [[-5.518, 10.136, 6.587], [-2.056, 2.553, 6.587], [-5.874, 11.367, 5.529], [-2.411, 3.784, 5.529], [-0.776, 6.009, 5.5], [-7.701, 6.009, 5.5], [-4.474, 8.885, 6.311], [-1.011, 1.303, 6.311], [-5.589, 12.96, 5.773], [-2.127, 5.378, 5.773], [-6.952, 9.458, 6.882], [-0.026, 9.458, 6.882], [-1.386, 3.483, 7.754], [-4.848, 11.066, 7.754], [-6.877, 13.843, 6.253], [-3.414, 6.26, 6.253], [3.191, 7.64, 7.12], [-3.734, 7.64, 7.12], [1.288, 3.142, 7.768], [-2.175, 10.724, 7.768], [-8.193, 9.394, 7.914], [-1.268, 9.394, 7.914], [-9.209, 8.147, 7.672], [-2.284, 8.147, 7.672], [0.019, 3.789, 8.517], [-3.444, 11.372, 8.517], [0.3, 5.366, 8.651], [-6.625, 5.366, 8.651], [2.214, 7.22, 8.347], [-4.711, 7.22, 8.347], [-7.479, 9.394, 9.36], [-0.554, 9.394, 9.36], [1.39, 6.3, 9.413], [-5.535, 6.3, 9.413], [-0.203, 3.077, 9.958], [-3.666, 10.66, 9.958], [2.387, 5.367, 10.265], [-4.538, 5.367, 10.265], [0.516, 7.231, 10.412], [-6.409, 7.231, 10.412], [-6.932, 8.723, 10.718], [-0.007, 8.723, 10.718], [-5.673, 12.137, 10.861], [-2.21, 4.555, 10.861], [-1.303, 3.244, 11.119], [-4.766, 10.826, 11.119], [-5.673, 9.515, 11.377], [-2.21, 1.932, 11.377], [-6.925, 12.921, 11.508], [-3.463, 5.339, 11.508], [-2.976, 6.814, 11.92], [-6.436, 14.394, 11.927], [-8.067, 8.685, 11.824], [-1.142, 8.687, 11.825], [-0.594, 3.446, 12.585], [-4.061, 11.027, 12.588], [-8.958, 7.785, 12.786], [-2.037, 7.787, 12.782], [-7.75, 12.289, 12.755], [-4.287, 4.711, 12.757], [-1.147, 6.921, 13.846], [-8.066, 6.925, 13.852], [0.554, 1.269, 13.578], [-2.911, 8.852, 13.577], [-0.105, 2.683, 13.916], [-3.569, 10.266, 13.92], [2.11, 6.17, 15.033], [-4.814, 6.171, 15.039], [-8.101, 12.255, 14.328], [-4.637, 4.675, 14.331], [1.004, 3.701, 14.597], [-2.457, 11.285, 14.598], [-1.137, 7.069, 15.461], [-8.064, 7.066, 15.469], [-7.014, 8.294, 15.847], [-0.087, 8.299, 15.825], [-1.328, 2.195, 14.903], [-4.787, 9.774, 14.914], [-6.729, 11.714, 15.014], [-3.262, 4.135, 15.013], [-5.648, 9.184, 16.166], [-2.188, 1.606, 16.154], [-1.137, 5.495, 16.089], [-4.609, 13.074, 16.094], [-4.83, 8.021, 17.003], [2.09, 8.022, 16.989], [-5.788, 10.591, 17.071], [-2.318, 3.01, 17.065], [-5.94, 12.094, 16.383], [-2.467, 4.514, 16.38], [-9.522, 7.591, 15.941], [-2.592, 7.596, 15.943], [-3.975, 6.83, 16.304], [2.946, 6.826, 16.3], [-3.502, 5.521, 17.207], [-6.978, 13.101, 17.207], [-5.562, 12.456, 20.331], [-8.46, 16.27, 20.316], [-11.357, 20.023, 20.315], [-3.842, 16.24, 20.277], [-6.738, 20.046, 20.282], [-13.082, 16.258, 20.305], [-13.547, 18.76, 21.951], [-6.037, 14.99, 21.919], [-8.922, 18.789, 21.927], [-11.816, 22.559, 21.905], [-4.319, 18.756, 21.894], [-10.66, 14.978, 21.908], [-5.808, 10.173, 24.624], [-8.693, 13.964, 24.624], [-11.579, 17.756, 24.624], [-4.076, 13.964, 24.624], [-6.962, 17.756, 24.624], [-9.847, 21.547, 24.624], [-6.192, 12.701, 26.236], [-9.078, 16.492, 26.236], [-11.963, 20.283, 26.236], [-4.461, 16.492, 26.236], [-7.346, 20.283, 26.236], [-13.695, 16.492, 26.236], [-14.08, 19.019, 28.635], [-6.577, 15.228, 28.635], [-9.463, 19.019, 28.635], [-12.348, 22.811, 28.635], [-4.846, 19.019, 28.635], [-11.194, 15.228, 28.635], [-5.808, 10.173, 30.248], [-8.693, 13.964, 30.248], [-11.579, 17.756, 30.248], [-4.076, 13.964, 30.248], [-6.962, 17.756, 30.248], [-9.847, 21.547, 30.248]]}, "structure_relaxed_by_DFT": {"cell_angstrom": [[3.463, 7.583, 0.0], [-10.388, 7.583, 0.0], [0.0, 0.0, 35.748]], "elements": ["Si", "Si", "O", "O", "O", "O", "O", "O", "Si", "Si", "O", "O", "O", "O", "O", "O", "Si", "Si", "O", "O", "Si", "Si", "O", "O", "Si", "Si", "O", "O", "O", "O", "O", "O", "Si", "Si", "O", "O", "O", "O", "O", "O", "Si", "Si", "O", "O", "Si", "Si", "O", "O", "Si", "Si", "O", "O", "O", "O", "O", "O", "Si", "Si", "O", "O", "O", "O", "O", "O", "Si", "Si", "O", "O", "Si", "Si", "O", "O", "Si", "Si", "O", "O", "O", "O", "O", "O", "Si", "Si", "O", "O", "O", "O", "O", "O", "Si", "Si", "O", "O", "Si", "Si", "O", "O", "Bi", "Bi", "Bi", "Bi", "Bi", "Bi", "Bi", "Bi", "Bi", "Bi", "Bi", "Bi", "Bi", "Bi", "Bi", "Bi", "Bi", "Bi", "Bi", "Bi", "Bi", "Bi", "Bi", "Bi", "Bi", "Bi", "Bi", "Bi", "Bi", "Bi", "Bi", "Bi", "Bi", "Bi", "Bi", "Bi"], "positions_angstrom": [[-5.518, 10.136, 6.587], [-2.056, 2.553, 6.587], [-5.874, 11.367, 5.529], [-2.411, 3.784, 5.529], [-0.776, 6.009, 5.5], [-7.701, 6.009, 5.5], [-4.474, 8.885, 6.311], [-1.011, 1.303, 6.311], [-5.589, 12.96, 5.773], [-2.127, 5.378, 5.773], [-6.952, 9.458, 6.882], [-0.026, 9.458, 6.882], [-1.386, 3.483, 7.754], [-4.848, 11.066, 7.754], [-6.877, 13.843, 6.253], [-3.414, 6.26, 6.253], [3.191, 7.64, 7.12], [-3.734, 7.64, 7.12], [1.288, 3.142, 7.768], [-2.175, 10.724, 7.768], [-8.193, 9.394, 7.914], [-1.268, 9.394, 7.914], [-9.209, 8.147, 7.672], [-2.284, 8.147, 7.672], [0.019, 3.789, 8.517], [-3.444, 11.372, 8.517], [0.3, 5.366, 8.651], [-6.625, 5.366, 8.651], [2.214, 7.22, 8.347], [-4.711, 7.22, 8.347], [-7.479, 9.394, 9.36], [-0.554, 9.394, 9.36], [1.39, 6.3, 9.413], [-5.535, 6.3, 9.413], [-0.203, 3.077, 9.958], [-3.666, 10.66, 9.958], [2.387, 5.367, 10.265], [-4.538, 5.367, 10.265], [0.516, 7.231, 10.412], [-6.409, 7.231, 10.412], [-6.932, 8.723, 10.718], [-0.007, 8.723, 10.718], [-5.673, 12.137, 10.861], [-2.21, 4.555, 10.861], [-1.303, 3.244, 11.119], [-4.766, 10.826, 11.119], [-5.673, 9.515, 11.377], [-2.21, 1.932, 11.377], [-6.925, 12.921, 11.508], [-3.463, 5.339, 11.508], [-2.981, 6.819, 11.899], [-6.445, 14.4, 11.906], [-8.077, 8.682, 11.807], [-1.155, 8.69, 11.803], [-0.584, 3.456, 12.569], [-4.054, 11.038, 12.574], [-8.966, 7.785, 12.781], [-2.044, 7.791, 12.774], [-7.742, 12.271, 12.739], [-4.282, 4.699, 12.743], [-1.148, 6.929, 13.823], [-8.076, 6.92, 13.832], [0.54, 1.273, 13.551], [-2.93, 8.857, 13.545], [-0.101, 2.691, 13.91], [-3.57, 10.273, 13.915], [2.115, 6.179, 14.991], [-4.813, 6.176, 15.01], [-8.09, 12.257, 14.322], [-4.631, 4.678, 14.326], [1.014, 3.701, 14.579], [-2.45, 11.284, 14.58], [-1.133, 7.073, 15.448], [-8.059, 7.062, 15.459], [-7.007, 8.296, 15.8], [-0.088, 8.312, 15.794], [-1.326, 2.205, 14.878], [-4.785, 9.781, 14.892], [-6.718, 11.721, 14.996], [-3.254, 4.142, 14.993], [-5.647, 9.188, 16.153], [-2.184, 1.614, 16.139], [-1.133, 5.498, 16.052], [-4.607, 13.072, 16.07], [-4.827, 8.024, 16.968], [2.094, 8.026, 16.947], [-5.789, 10.592, 17.04], [-2.312, 3.018, 17.032], [-5.941, 12.1, 16.383], [-2.462, 4.523, 16.369], [-9.52, 7.594, 15.908], [-2.595, 7.6, 15.898], [-3.971, 6.834, 16.286], [2.948, 6.83, 16.275], [-3.495, 5.53, 17.174], [-6.99, 13.106, 17.17], [-5.588, 12.485, 20.374], [-8.521, 16.291, 20.381], [-11.439, 20.032, 20.375], [-3.911, 16.257, 20.299], [-6.801, 20.077, 20.307], [-13.13, 16.278, 20.333], [-13.612, 18.76, 22.014], [-6.084, 15.01, 21.974], [-8.977, 18.82, 21.977], [-11.882, 22.587, 21.937], [-4.375, 18.786, 21.91], [-10.73, 14.996, 21.961], [-5.778, 10.154, 24.529], [-8.664, 13.946, 24.529], [-11.549, 17.737, 24.529], [-4.047, 13.946, 24.529], [-6.932, 17.737, 24.529], [-9.818, 21.528, 24.529], [-6.163, 12.682, 26.142], [-9.048, 16.473, 26.142], [-11.934, 20.265, 26.142], [-4.431, 16.473, 26.142], [-7.317, 20.265, 26.142], [-13.665, 16.473, 26.142], [-14.05, 19.001, 28.54], [-6.547, 15.21, 28.54], [-9.433, 19.001, 28.54], [-12.318, 22.792, 28.54], [-4.816, 19.001, 28.54], [-11.164, 15.21, 28.54], [-5.778, 10.154, 30.153], [-8.664, 13.946, 30.153], [-11.549, 17.737, 30.153], [-4.047, 13.946, 30.153], [-6.932, 17.737, 30.153], [-9.818, 21.528, 30.153]]}, "notes_on_the_results": {"warnings": ["The face's reconstructions come from short searches, so the film or the bare face may prefer yet another.", "The film lies far from the ceramic, and its relaxation tested each atom's force but not the net pull on the film. So it may lie a little high, which would make the work to part a little low."], "why_null": "Values of ceramic_surface_energy_mean_of_both_faces_J_per_m2, first_layer_above_highest_ceramic_atom_angstrom and first_layer_to_nearest_ceramic_atom that aren't known to be sound are left out."}, "run_times": ["search of a film's placings with PET-MAD (132 atoms): 149 s on 16 vCPUs (AMD EPYC).", "r²SCAN+rVV10 relaxation of a slab, 5 runs (36 to 132 atoms): 44 to 520 s each on 16 vCPUs (AMD EPYC, Intel Xeon).", "r²SCAN+rVV10 single point of a bare slab, 2 runs (96 atoms): 30 to 48 s each on 16 vCPUs (AMD EPYC, Intel Xeon).", "r²SCAN+rVV10 single point of a bare film in the DFT code, 2 runs (36 atoms): 61 to 67 s each on 16 vCPUs (Intel Xeon).", "r²SCAN+rVV10 single point of a joined cell, 2 runs (132 atoms): 86 to 194 s each on 16 vCPUs (Intel Xeon).", "r²SCAN+rVV10 single point of a crystal (12 atoms): 40 s on 16 vCPUs (Intel Xeon).", "HSE06 single point of a crystal (12 atoms): 16 s on 16 vCPUs (Intel Xeon).", "search of a film's placings with PET-MAD (132 atoms): 62 s on 16 vCPUs (Intel Xeon).", "r²SCAN+rVV10 relaxation of a joined cell (132 atoms): 298 s on 16 vCPUs (Intel Xeon).", "r²SCAN+rVV10 relaxation of a bare slab, 2 runs (96 atoms): 134 to 149 s each on 16 vCPUs (Intel Xeon).", "r²SCAN+rVV10 relaxation of a bare film in the DFT code, 2 runs (36 atoms): 83 to 109 s each on 16 vCPUs (Intel Xeon)."]}